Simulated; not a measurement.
{"formula": "Ca3La3Pt4", "space_group": "Amm2", "property": "relaxed structure and formation energy", "method": {"name": "r²SCAN", "program": "our DFT code", "known_error": "On alloys and other crystals with few anions or none in our tests, it missed measured formation enthalpies by 0.05 eV per atom and volumes by 1.5% on average. Its competing phases and elements may have used any of our builds. Put on one zero, their energies agreed within 0.13 meV per atom in nine of ten, but about one magnetic run in fifty ended in another state."}, "notes": ["A learned potential took the relaxation's first steps, and DFT finished it. No distortion of lower symmetry was looked for, except any that an order of spins or orbitals brings, so the crystal may be unstable against one.", "The values with spin–orbit coupling rest on a further run, with no atom moved. All the others leave it out. In our tests on six compounds, our DFT code and VASP differed by 0.01 eV per atom on average in the coupling's effect on the formation energy.", "The hull is built from a list of measured and predicted phases of these elements, in the same method. Most of those were relaxed by a learned potential and then loosely by DFT, which in a few left the potential's cell as it was.", "In our tests the cohesive energies of 22 transition metals missed by 0.4 eV per atom on average, and a compound carries its elements' errors in proportion.", "The states at the Fermi level are averaged over about 0.1 eV.", "A label such as Ca1 counts that element's sites, in the structure's order.", "The formation energy is relative to fcc Ca, double hcp La and fcc Pt.", "Our list of phases has no other structure of this formula, so none was compared."], "values": {"formation_energy_eV_per_atom": -0.995, "energy_above_hull_meV_per_atom": 34, "cohesive_energy_eV_per_atom": 5.07, "band_gap_eV": 0.0, "states_at_fermi_level_per_eV_per_atom": 0.73, "unenhanced_sommerfeld_coefficient_mJ_per_K2_per_mol_of_atoms": 1.72, "density_g_per_cm3": 8.35, "volume_Å3_per_atom": 26.19, "magnetic_order": "none", "formation_energy_with_spin_orbit_eV_per_atom": -0.959, "band_gap_with_spin_orbit_eV": 0.0, "states_at_fermi_level_with_spin_orbit_per_eV_per_atom": 0.74, "dimensions_of_bonding": 3, "is_polar": true, "nearest_neighbours_Å": {"Ca–Pt": 3.04, "La–Pt": 3.05}, "neighbours": {"Ca1": "6 Pt (2 at 3.12 and 4 at 3.19 Å), 4 Ca at 3.56 Å and 1 La at 3.59 Å", "Ca2": "4 Pt (1 at 3.04, 1 at 3.10 and 2 at 3.11 Å), 2 Ca at 3.56 Å and 6 La (2 at 3.65, 2 at 3.66 and 2 at 3.70 Å)", "La1": "6 Pt (2 at 3.09 and 4 at 3.10 Å) and 5 Ca (1 at 3.59 and 4 at 3.70 Å)", "La2": "6 Pt (2 at 3.05, 2 at 3.11 and 2 at 3.17 Å), 1 La at 3.56 Å and 4 Ca (2 at 3.65 and 2 at 3.66 Å)", "Pt1": "4 Ca (2 at 3.04 and 2 at 3.12 Å), 4 La at 3.11 Å and 1 Pt at 3.14 Å", "Pt2": "6 La (2 at 3.09 and 4 at 3.17 Å), 2 Ca at 3.11 Å and 1 Pt at 3.14 Å", "Pt3": "4 La (2 at 3.05 and 2 at 3.10 Å), 4 Ca (1 at 3.10, 1 at 3.11 and 2 at 3.19 Å) and 1 Pt at 3.13 Å"}, "lowest_mixture_of_other_formulas": [{"formula": "LaPt", "space_group": "Cmcm", "share_of_atoms": 0.52, "formation_energy_eV_per_atom": -1.273, "structure_is_from": "the Materials Project"}, {"formula": "Ca4LaPt2", "space_group": "C2/c", "share_of_atoms": 0.28, "formation_energy_eV_per_atom": -0.759, "structure_is_from": "our own calculations"}, {"formula": "Ca7Pt3", "space_group": "Pnma", "share_of_atoms": 0.2, "formation_energy_eV_per_atom": -0.769, "structure_is_by_analogy": true}], "energy_above_that_mixture_meV_per_atom": 34}, "structure": {"cell": {"a": 4.107, "b": 11.192, "c": 11.396}, "sites": [["Ca", "2a", 0, 0, 0], ["Ca", "4e", 0.5, 0.2435, 0.0879], ["La", "2a", 0, 0, 0.6852], ["La", "4d", 0, 0.159, 0.3395], ["Pt", "2b", 0.5, 0, 0.2064], ["Pt", "2b", 0.5, 0, 0.4823], ["Pt", "4e", 0.5, 0.1399, 0.835]], "relaxed_in": "r²SCAN", "before_relaxation": {"source": "a calculated one from the Alexandria database", "space_group": "Amm2", "cell": {"a": 4.106, "b": 11.231, "c": 11.442}, "sites": [["Ca", "2a", 0, 0, 0], ["Ca", "4e", 0.5, 0.2439, 0.0875], ["La", "2a", 0, 0, 0.6838], ["La", "4d", 0, 0.1595, 0.339], ["Pt", "2b", 0.5, 0, 0.2068], ["Pt", "2b", 0.5, 0, 0.4811], ["Pt", "4e", 0.5, 0.1393, 0.8341]]}}, "notes_on_the_results": {"notes": ["The relaxed crystal is itself among the listed phases, one from Alexandria.", "No lower state came from starting with parallel or opposed spins."]}, "run_times": {"relaxation_and_ground_state": ["The learned potential PET-MAD, first guess at the structure, which DFT may not use (10 atoms): 13 s on 4 vCPUs (AMD EPYC).", "Our DFT code, r²SCAN single point, 8 runs (10 atoms): from 17 s (150 k-points, light settings) to 53 s (150 k-points, spin-polarised, light settings) on 4 vCPUs (AMD EPYC), summing to 5.0 min.", "Our DFT code, r²SCAN single point, 4 runs (spin-polarised, light settings): from 20 s (10 atoms, 150 k-points) to 68 s (20 atoms, 90 k-points) on 16 vCPUs (AMD EPYC), summing to 2.6 min.", "Our DFT code, r²SCAN relaxation (10 atoms, 168 k-points, 5 steps): 17 s on 16 vCPUs (AMD EPYC).", "Our DFT code, r²SCAN single point with band energies (10 atoms, 180 k-points, bands at 156 k-points): 20 s on 16 vCPUs (AMD EPYC).", "Our DFT code, r²SCAN single point with density of states (10 atoms, 105 k-points, 840-point k-mesh for the density of states): 14 s on 16 vCPUs (AMD EPYC).", "Our DFT code, r²SCAN+SOC single point with density of states (10 atoms, 105 k-points, 840-point k-mesh for the density of states): 84 s on 16 vCPUs (AMD EPYC).", "Together these used 98 vCPU-minutes."]}}